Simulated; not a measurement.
{"formula": "Ti2Ir3In2", "space_group": "R-3m", "property": "relaxed structure and formation energy", "method": {"name": "r²SCAN", "program": "dft", "known_error": "On alloys and other crystals with few anions or none in our tests, it missed measured formation enthalpies by 0.05 eV per atom and volumes by 1.5% on average. Its competing phases and elements may have used one too. Put on one zero, their energies agreed within 0.13 meV per atom in nine of ten, but about one magnetic run in fifty ended in another state."}, "notes": ["A learned potential took the relaxation's first steps, and DFT finished it. No distortion of lower symmetry was looked for, except any that an order of spins or orbitals brings, so the crystal may be unstable against one.", "The values with spin–orbit coupling rest on a further run, with no atom moved. All the others leave it out.", "The hull is built from a list of measured and predicted phases of these elements, in the same method. Most of those were relaxed by a learned potential and then loosely by DFT, which in a few left the potential's cell as it was.", "In our tests the cohesive energies of 22 transition metals missed by 0.4 eV per atom on average, and a compound carries its elements' errors in proportion.", "The states at the Fermi level are averaged over about 0.1 eV.", "A label such as Ir1 counts that element's sites, in the structure's order.", "The formation energy is relative to ω-Ti (lower in r²SCAN than its usual form), fcc Ir and tetragonal In.", "Our list of phases has no other structure of this formula, so none was compared."], "values": {"formation_energy_eV_per_atom": -0.717, "energy_above_hull_meV_per_atom": 0, "cohesive_energy_eV_per_atom": 5.79, "band_gap_eV": 0.0, "states_at_fermi_level_per_eV_per_atom": 0.36, "unenhanced_sommerfeld_coefficient_mJ_per_K2_per_mol_of_atoms": 0.84, "density_g_per_cm3": 12.35, "volume_Å3_per_atom": 17.32, "magnetic_order": "none", "formation_energy_with_spin_orbit_eV_per_atom": -0.707, "band_gap_with_spin_orbit_eV": 0.0, "states_at_fermi_level_with_spin_orbit_per_eV_per_atom": 0.38, "dimensions_of_bonding": 3, "is_polar": false, "nearest_neighbours_Å": {"Ti–Ir": 2.58, "Ir–In": 2.83}, "neighbours": {"Ti": "7 Ir (1 at 2.58, 3 at 2.60 and 3 at 2.73 Å), 3 In at 3.12 Å and 3 Ti at 3.24 Å", "Ir1": "6 Ti at 2.73 Å, 2 In at 2.83 Å and 6 Ir at 2.99 Å", "Ir2": "4 Ti (1 at 2.58 and 3 at 2.60 Å), 4 In (3 at 2.83 and 1 at 2.86 Å) and 3 Ir at 2.99 Å", "In": "5 Ir (4 at 2.83 and 1 at 2.86 Å), 3 In at 3.00 Å and 3 Ti at 3.12 Å"}, "lowest_mixture_of_other_formulas": [{"formula": "IrIn3", "space_group": "Pnma", "share_of_atoms": 0.381, "formation_energy_eV_per_atom": -0.269, "structure_is_from": "the Materials Project"}, {"formula": "Ti3Ir4", "space_group": "P-1", "share_of_atoms": 0.333, "formation_energy_eV_per_atom": -0.93, "structure_is_by_analogy": true}, {"formula": "TiIr", "space_group": "Cmmm", "share_of_atoms": 0.286, "formation_energy_eV_per_atom": -0.957, "structure_is_from": "OQMD"}], "energy_above_that_mixture_meV_per_atom": -31}, "structure": {"cell": {"a": 4.392, "c": 21.775}, "sites": [["Ti", "6c", 0, 0, 0.3795], ["Ir", "3a", 0, 0, 0], ["Ir", "6c", 0, 0, 0.261], ["In", "6c", 0, 0, 0.1298]], "relaxed_in": "r²SCAN", "before_relaxation": {"source": "a guess, made by putting other elements into another crystal's structure, and relaxing or resizing it with learned potentials", "space_group": "R-3m", "cell": {"a": 4.394, "c": 21.89}, "sites": [["Ti", "6c", 0, 0, 0.379], ["Ir", "3a", 0, 0, 0], ["Ir", "6c", 0, 0, 0.2608], ["In", "6c", 0, 0, 0.1295]]}}, "notes_on_the_results": {"notes": ["The relaxed crystal is itself among the listed phases, one built by analogy with a form of Ti₂Rh₃In₂.", "No lower state came from starting with parallel spins."]}, "run_times": {"relaxation_and_ground_state": ["The learned potential PET-MAD, first guess at the structure, which DFT may not use (7 atoms): 11 s on 4 vCPUs (AMD EPYC).", "r²SCAN single point, 5 runs (7 atoms): from 8 s (256 k-points, light settings) to 15 s (864 k-points) on 4 vCPUs (AMD EPYC), summing to 57 s.", "r²SCAN relaxation (7 atoms, 338 k-points, 6 steps): 18 s on 4 vCPUs (AMD EPYC).", "r²SCAN single point with band energies (7 atoms, 392 k-points, bands at 180 k-points): 19 s on 4 vCPUs (AMD EPYC).", "r²SCAN single point with density of states (7 atoms, 196 k-points, 1,568-point k-mesh for the density of states): 15 s on 4 vCPUs (AMD EPYC).", "r²SCAN+SOC single point with density of states (7 atoms, 196 k-points, 1,568-point k-mesh for the density of states): 20 s on 16 vCPUs (AMD EPYC).", "Together these used 13 vCPU-minutes."]}}